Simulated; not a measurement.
{"formula": "YIrIn4", "space_group": "Cmcm", "property": "electric field gradients and quadrupole couplings", "method": {"name": "r²SCAN", "program": "dft", "known_error": "These runs use's own PAW data, which differ from the ground state's."}, "notes": ["The gradients are for atoms at rest. Vzz is the tensor's principal value of largest size. A coupling is the size of eQVzz/h, for the isotope's tabulated quadrupole moment Q (Stone, IAEA, INDC(NDS)-0833, 2021). A site's number counts its element's sites in the structure's order.", "Spin–orbit coupling is left out, which can move the gradients at and beside Ir and In. In our tests it moved some heavy elements' by next to nothing, and Bi's in Bi₂Se₃ by over half."], "caution": "Some of these results are doubtful; see the notes after them.", "structure": {"cell": {"a": 4.383, "b": 16.41, "c": 7.625}, "sites": [["Y", "4c", 0, 0.367, 0.25], ["Ir", "4c", 0, 0.7298, 0.25], ["In", "4a", 0, 0, 0], ["In", "4c", 0, 0.5654, 0.25], ["In", "8f", 0, 0.1826, 0.0493]], "relaxed_in": "r²SCAN", "starting_structure": "a guess, made by putting other elements into a known structure and scaling its cell"}, "values": {"sites": {"Y": {"Vzz_1e21_V_per_m2": 8.38, "asymmetry": 0.19}, "Ir": {"Vzz_1e21_V_per_m2": 9.29, "asymmetry": 0.23, "Vzz_axis": "along c", "isotope": "191Ir", "quadrupole_coupling_size_MHz": 183, "highest_NQR_line_MHz": 92.5}, "In1": {"Vzz_1e21_V_per_m2": -10.6, "asymmetry": 0.75, "isotope": "115In", "quadrupole_coupling_size_MHz": 199, "highest_NQR_line_MHz": 31.6}, "In2": {"Vzz_1e21_V_per_m2": -21.7, "asymmetry": 0.23, "isotope": "115In", "quadrupole_coupling_size_MHz": 405, "highest_NQR_line_MHz": 67.2}, "In3": {"Vzz_1e21_V_per_m2": 9.61, "asymmetry": 0.65, "isotope": "115In", "quadrupole_coupling_size_MHz": 179, "highest_NQR_line_MHz": 28.9}}}, "ground_state": {"method": "r²SCAN", "program": "dft", "energy_above_hull_meV_per_atom": 33, "magnetic_order": "none"}, "notes_on_the_results": {"notes": ["By Löwdin's projections in the DFT code, Ir's d orbitals hold 8.23 electrons, and dxy + dx²−y² − (dxz + dyz)/2 − dz² is 0.00, with z along the axis of Vzz. These counts move charge from anions to cations, so they compare only between sites with like neighbours, and to about 0.03 electron. A positive imbalance makes Vzz more positive, but uneven p orbitals, which aren't counted, often outweigh it.", "The gradient at Ir is less sure than the known error says.", "At Y, In1, In2 and In3, a coarser mesh of k-points may change the gradient by up to a quarter, or by 0.04 × 10²¹ V/m² where it is small."]}, "run_times": {"this_property": ["r²SCAN single point with electric field gradients (12 atoms, 756 k-points): 2.5 min on 4 vCPUs (Intel Xeon).", "r²SCAN single point with electric field gradients on a coarser k-mesh as a check (12 atoms, 360 k-points): 51 s on 4 vCPUs (Intel Xeon).", "r²SCAN single point (12 atoms, 360 k-points): 25 s on 16 vCPUs (Intel Xeon).", "Together these used 20 vCPU-minutes."]}}